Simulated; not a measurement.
{"formula": "SrAgSF", "space_group": "P4/nmm", "property": "point defect", "of": {"defect": "F vacancy"}, "method": {"name": "DD-RSH-CAM supercell at one k-point, with the atoms held where r²SCAN left them after a search in PBEsol, and corrected for its size", "program": "VASP 6.6.1, with our DFT code for the band gap and the permittivities, and pydefect 0.10.1 for the correction", "known_error": "Seven anion vacancies' levels were 0.2 eV from measured ones on average."}, "notes": ["Charges from +1 to −1 were calculated, in a supercell of 64 atoms whose images lie 11.5 Å apart. There, at one mean-value k-point, away from Γ, VASP relaxed five defect structures with PBEsol, and then, with r²SCAN, the best at each charge that the defect held. A relaxation stops, often at its first step in the second functional, once it is predicted to gain under 4 meV more in the first or 8 meV in the second, and that gain is counted. One that runs out of steps may have up to 50 meV left. The size correction (after Kumagai and Oba) uses a static permittivity of 11 to 26 by axis.", "A shallow level's depth isn't the hybrid's own, since the model takes its mass and permittivity from the study in r²SCAN. In our tests on seven alkali halides, DD-RSH-CAM's gap was within 0.45 eV of the measured one in five, and 0.8 and 1.3 eV too wide in the two fluorides. So this gap may be too wide, and levels may lie nearer one edge or both than is given.", "The remaining notes are on the crystal's structure and ground state.", "r²SCAN puts Cu's and Ag's filled d levels too high, so such a compound's gap is typically 0.6 to 1.1 eV too narrow, and can close."], "caution": "Some of these results are doubtful; see the notes after them.", "structure": {"origin_choice": 2, "cell": {"a": 4.066, "c": 9.117}, "sites": [["Ag", "2a", 0.75, 0.25, 0], ["Sr", "2c", 0.25, 0.25, 0.345], ["S", "2c", 0.25, 0.25, 0.8067], ["F", "2b", 0.75, 0.25, 0.5]], "relaxed_in": "r²SCAN", "starting_structure": "a calculated one from the Materials Project"}, "values": {"host_band_gap_eV": 3.12, "stable_charges": [1, 0], "transition_levels": [{"charges": "+1/0", "above_valence_band_eV": 3.11, "below_conduction_band_eV": 0.01, "kind": "shallow donor"}]}, "ground_state": {"method": "r²SCAN", "program": "our DFT code", "energy_above_hull_meV_per_atom": 0, "magnetic_order": "none"}, "notes_on_the_results": {"notes": ["The perfect crystal gains by a distortion that a defect or a carrier set off in another calculation, so it is probably unstable at 0 K, and these numbers are for the undistorted form.", "VASP then ran DD-RSH-CAM on two of the defect's structures and on the perfect cell, with the atoms held. Those are the states that were stable in r²SCAN or might become so, and the hybrid hasn't tested any other charge. The valence-band top is the perfect cell's highest level, moved by r²SCAN's step from its k-point to the true top, and the gap of 3.1 eV is DD-RSH-CAM's by our DFT code. DD-RSH-CAM's share of exact exchange falls from 100% at short range to 21% at long range, which is the inverse of the crystal's electronic permittivity, and is half way between at 0.4 Å.", "As the Fermi level rises through the gap, the defect's charge goes from +1 to 0. (+1/0) is shallow: no deeper state of its electron was found, and a hydrogen-like model with a calculated band mass of 0.39 free-electron masses binds it by roughly 0.014 eV. No negative state was found to be stable in the gap.", "Counting from the valence-band top, the study from r²SCAN's energies, in HSE06's gap of 2.3 eV, has (+1/0) shallow, about 0.014 eV from the conduction-band bottom by a hydrogen-like model.", "At a charge of +1, its 4 nearest Sr (at first 2.48 Å away) move about 0.2 Å outwards, and its 4 nearest F (at first 2.88 Å away) move about 0.15 Å inwards.", "In DD-RSH-CAM some of the charge is in a band at a charge of 0, so that state is left out.", "These further numbers aren't settled. A state at a charge of 0 isn't counted, since some of the charge is in a band. If it is counted, then by DD-RSH-CAM's own states, at +1 and 0, (+1/0) lies 0.02 eV below the conduction-band bottom. The energy of so spread an electron depends on the cell. At its one k-point, the perfect crystal's lowest empty level lies 0.55 eV above the conduction-band bottom, and the electron gains up to 0.36 eV by exchange with itself.", "Another form of this crystal is 3 meV per atom lower, so this one may be unstable to a distortion that this supercell can't hold."]}, "run_times": {"this_property": ["Our DFT code, r²SCAN DFPT permittivity and Born charges with their ground state (8 atoms, 100 k-points, further k-points of its own for the field's response): 54 s on 4 vCPUs (AMD EPYC).", "Our DFT code, RPA@r²SCAN dielectric matrix at one q-point with its ground state (8 atoms, 4 k-points, 629 empty bands, 150 eV screening cutoff): 10 s on 16 vCPUs (AMD EPYC).", "Our DFT code, DD-RSH-CAM single point (8 atoms, 64 k-points): 22 s on 16 vCPUs (AMD EPYC).", "Our DFT code, r²SCAN single point (8 atoms, 64 k-points): 5 s on 4 vCPUs (AMD EPYC).", "Our DFT code, HSE06 single point (8 atoms, 64 k-points): 16 s on 16 vCPUs (AMD EPYC).", "Our DFT code, r²SCAN single point with band energies (8 atoms, 128 k-points, bands at 4 k-points): 7 s on 4 vCPUs (AMD EPYC).", "Our DFT code, r²SCAN DFPT Γ-point phonons, permittivity and Born charges with their ground state (8 atoms, 100 k-points, further k-points of its own for the field's response): 27 s on 16 vCPUs (AMD EPYC).", "Our DFT code, r²SCAN DFPT Γ-point phonons with their ground state (8 atoms, 384 k-points): 41 s on 16 vCPUs (AMD EPYC).", "pydefect, finite-size charge corrections, 5 runs: 2 s each on 4 vCPUs (AMD EPYC), summing to 10 s.", "Its runs, timed or not, include those on the perfect crystal, and the semilocal search for the defect's structures."]}}